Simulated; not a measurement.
{"formula": "Ti5Ru4Ag", "space_group": "P4/mmm", "property": "Mössbauer parameters", "of": {"nucleus": "99Ru"}, "method": {"name": "r²SCAN", "program": "dft", "known_error": "In our tests its isomer shifts missed 11 measured ones by 0.06 mm/s on average, of a range of 1.9."}, "notes": ["The parameters are for atoms at rest. Velocities are for the γ ray of 89.4 keV. The coupling is eQVzz, for the excited level's tabulated quadrupole moment Q of +231 mb (Stone, IAEA, INDC(NDS)-0833, 2021). A site's number counts its element's sites in the structure's order.", "The isomer shift is against Ru metal, from the density at the nucleus by a straight line that is fitted to the measured shifts of 11 sites. Four of those are complex ions, which we calculated in salts of our own choice. We haven't compared this nucleus's calculated couplings with measured ones."], "structure": {"cell": {"a": 3.06, "c": 16.021}, "sites": [["Ti", "1a", 0, 0, 0], ["Ti", "2g", 0, 0, 0.1916], ["Ti", "2g", 0, 0, 0.3826], ["Ru", "2h", 0.5, 0.5, 0.0959], ["Ru", "2h", 0.5, 0.5, 0.2889], ["Ag", "1d", 0.5, 0.5, 0.5]], "relaxed_in": "r²SCAN", "starting_structure": "a calculated one from the Alexandria database"}, "values": {"sites": {"Ru1": {"isomer_shift_mm_per_s": 0.04, "quadrupole_coupling_mm_per_s": 0.04, "Vzz_1e21_V_per_m2": 0.46, "asymmetry": 0, "Vzz_axis": "along c"}, "Ru2": {"isomer_shift_mm_per_s": 0.08, "quadrupole_coupling_mm_per_s": 0.03, "Vzz_1e21_V_per_m2": 0.32, "asymmetry": 0, "Vzz_axis": "along c"}}, "mean_isomer_shift_mm_per_s": 0.06}, "ground_state": {"method": "r²SCAN", "program": "dft", "energy_above_hull_meV_per_atom": 57, "magnetic_order": "none"}, "notes_on_the_results": {"notes": ["By Löwdin's projections, Ru1's d orbitals hold 7.43 electrons, and dxy + dx²−y² − (dxz + dyz)/2 − dz² is −0.01, with z along the axis of Vzz; Ru2's d orbitals hold 7.43 electrons, and dxy + dx²−y² − (dxz + dyz)/2 − dz² is −0.03, with z along the axis of Vzz. These counts move charge from anions to cations, so they compare only between sites with like neighbours, and to about 0.03 electron. A positive imbalance makes Vzz more positive, but uneven p orbitals, which aren't counted, often outweigh it."]}, "run_times": {"this_property": ["r²SCAN single point with electric field gradients, 2 runs (10 atoms): 12 s (1,350 k-points) and 21 s (2,646 k-points) on 16 vCPUs (AMD EPYC).", "r²SCAN single point (10 atoms, 576 k-points): 26 s on 4 vCPUs (AMD EPYC).", "Together these used 11 vCPU-minutes."]}}